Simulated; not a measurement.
{"formula": "FeCl6", "space_group": "P-1", "property": "Bader charges", "method": {"name": "r²SCAN+U+rVV10 (U = 2.5 eV on Fe), with Bader's analysis of the density", "program": "our DFT code", "known_error": "In our tests on over 100 crystals, our DFT code's and VASP's mean charges of an element differed by 0.01 e in the median, and by about 0.3 e at most, in perchlorates, where our DFT code's match a calculation with all the electrons."}, "notes": ["Sites are numbered by element in the order of the structure's list, and are given only where an element's atoms differ by 0.05 e or more.", "A Bader charge is not an oxidation state: in a salt it's usually smaller, and in an alloy it also counts how the atoms share the space.", "Our own script averages the atoms' charges, and gives any maximum of the density on a bond between two like atoms of a non-metal or metalloid to those atoms.", "The remaining notes are on the crystal's structure and ground state.", "DFT overbinds the Cl₃⁻ ion. In our test of the free ion, Cl⁻ and Cl₂ bind by 1.07 eV in CCSD(T), but by 1.50 in r²SCAN and 1.29 in HSE06. So a crystal that holds it can seem more stable than it is, by about that difference for each ion. In our tests on three salts of Br₃⁻ and I₃⁻, which are measured from the solid halogens, r²SCAN and HSE06 differed by under 0.1 eV, against 0.6 to 0.7 for those of F₃⁻.", "In our tests on five chlorides and bromides, the gap in r²SCAN with a U was up to 1.5 eV too narrow.", "r²SCAN+U+rVV10 can choose the wrong magnetic order, or give one to a crystal that really has none."], "structure": {"cell": {"a": 3.523, "b": 6.532, "c": 7.915, "alpha": 87.04, "beta": 78.02, "gamma": 74.96}, "sites": [["Fe", "1a", 0, 0, 0], ["Cl", "2i", 0.0769, 0.3752, 0.584], ["Cl", "2i", 0.1444, 0.0016, 0.6986], ["Cl", "2i", 0.3695, 0.2619, 0.0089]], "relaxed_in": "r²SCAN+U+rVV10 (U = 2.5 eV on Fe)", "starting_structure": "a calculated one, made by putting other elements into a structure from the Materials Project or the Crystallography Open Database and relaxing it with the learned potential PET-OMat"}, "values": {"mean_charges_e": {"Fe": 1.68, "Cl": -0.28}, "charges_of_unlike_sites_e": {"Cl1": 0.09, "Cl2": -0.36, "Cl3": -0.56}, "mean_basin_volumes_Å3": {"Fe": 9.1, "Cl": 27.0}}, "ground_state": {"method": "r²SCAN+U+rVV10", "program": "our DFT code", "energy_above_hull_meV_per_atom": 91, "magnetic_order": "antiferromagnetic"}, "notes_on_the_results": {"notes": ["The remaining notes are on the crystal's structure and ground state.", "The crystal's relaxation began in space group C2/c with 14 atoms in the primitive cell, and didn't keep that symmetry.", "Against the structure on which the magnetic orders were first compared, the lowest one's relaxation shifts atoms by up to 1.18 Å."]}, "run_times": {"this_property": ["Our DFT code, r²SCAN+U+rVV10 single point with Bader charges (28 atoms, 60 k-points, spin-polarised): 43 s on 16 vCPUs (AMD EPYC)."]}}